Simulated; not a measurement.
{"formula": "Ag2MgGeO4", "space_group": "I-4", "property": "point defect", "of": {"defect": "interstitial H"}, "method": {"name": "HSE06 supercell at one k-point, with the atoms held where r²SCAN left them after a search in PBEsol, and corrected for its size", "program": "VASP 6.6.1, with our DFT code for the band gap and the permittivities, and pydefect 0.10.1 for the correction", "known_error": "Hydrogen's levels were 0.09 eV from measured ones on average in eight semiconductors."}, "notes": ["Charges from +1 to −1 were calculated, in a supercell of 64 atoms whose images lie 10.1 Å apart. There, at one mean-value k-point, away from Γ, VASP relaxed eleven defect structures with PBEsol, and then, with r²SCAN, the best at each charge that the defect held. A relaxation stops, often at its first step in the second functional, once it is predicted to gain under 4 meV more in the first or 8 meV in the second, and that gain is counted. One that runs out of steps may have up to 50 meV left. The size correction (after Kumagai and Oba) uses a static permittivity of 8.4 to 12.4 by axis.", "Only its likeliest places were calculated, so a lower one may have been missed. Only the nearest neighbours are listed, so longer bonds may be left out.", "A shallow level's depth isn't the hybrid's own, since the model takes its mass and permittivity from the study in r²SCAN.", "The remaining notes are on the crystal's structure and ground state.", "r²SCAN puts Cu's and Ag's filled d levels too high, so such a compound's gap is typically 0.8 to 1.5 eV too narrow, and can close."], "caution": "Some of these results are doubtful; see the notes after them.", "structure": {"cell": {"a": 5.054, "c": 8.599}, "sites": [["Ag", "2a", 0, 0, 0], ["Ag", "2c", 0, 0.5, 0.25], ["Mg", "2b", 0, 0, 0.5], ["Ge", "2d", 0, 0.5, 0.75], ["O", "8g", 0.1624, 0.2665, 0.6324]], "relaxed_in": "r²SCAN", "starting_structure": "a calculated one from the Alexandria database"}, "values": {"host_band_gap_eV": 1.98, "stable_charges": [1, 0], "transition_levels": [{"charges": "+1/0", "above_valence_band_eV": 1.93, "below_conduction_band_eV": 0.05, "kind": "shallow donor"}]}, "ground_state": {"method": "r²SCAN", "program": "our DFT code", "energy_above_hull_meV_per_atom": 42, "magnetic_order": "none"}, "notes_on_the_results": {"notes": ["VASP then ran HSE06 on two of the defect's structures and on the perfect cell, with the atoms held. Those are the states that were stable in r²SCAN or might become so, and the hybrid hasn't tested any other charge. The valence-band top is the perfect cell's highest level, moved by r²SCAN's step from its k-point to the true top, and the gap of 2.0 eV is HSE06's by our DFT code.", "As the Fermi level rises through the gap, the defect's charge goes from +1 to 0. (+1/0) is shallow: no deeper state of its electron was found, and a hydrogen-like model with a calculated band mass of 0.31 free-electron masses binds it by roughly 0.047 eV. No negative state was found to be stable in the gap.", "Counting from the valence-band top, the study from r²SCAN's energies, in the same gap, has (+1/0) shallow, about 0.047 eV from the conduction-band bottom by a hydrogen-like model.", "At a charge of +1, it has 1 O at 0.99 Å.", "In HSE06 some of the charge is in a band at a charge of 0, so that state is left out.", "These further numbers aren't settled. A state at a charge of 0 isn't counted, since some of the charge is in a band. If it is counted, then by HSE06's own states, at +1 and 0, (+1/0) lies 0.41 eV inside the conduction band. The energy of so spread an electron depends on the cell. At its one k-point, the perfect crystal's lowest empty level lies 0.72 eV above the conduction-band bottom, and the electron gains up to 0.15 eV by exchange with itself."]}, "run_times": {"this_property": ["Our DFT code, r²SCAN single point (8 atoms, 75 k-points): 3 s on 4 vCPUs (AMD EPYC 9R05).", "Our DFT code, HSE06 single point with band energies (8 atoms, 128 k-points, bands at 1 k-point): 35 s on 16 vCPUs (Intel Xeon).", "Our DFT code, r²SCAN single point with band energies (8 atoms, 6×6×6 k-mesh, bands at 4 k-points): 6 s on 4 vCPUs (Intel Xeon 6975P-C).", "Our DFT code, r²SCAN DFPT Γ-point phonons, permittivity and Born charges with their ground state (8 atoms, 6×6×6 k-mesh, further k-points of its own for the field's response): 1.9 min on 4 vCPUs (AMD EPYC 9R45).", "pydefect, finite-size charge corrections, 12 runs: 2 to 3 s each on 4 vCPUs, summing to 25 s.", "Its runs, timed or not, include those on the perfect crystal, and the semilocal search for the defect's structures."]}}